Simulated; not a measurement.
{"formula": "CaLaNi2As2", "space_group": "P-3m1", "property": "relaxed structure and formation energy", "method": {"name": "r²SCAN", "program": "dft", "known_error": "On compounds other than oxides and halides in our tests, it missed measured formation enthalpies by 0.06 eV per atom and volumes by 1.6% on average. Its competing phases and elements may have used any of our builds. Put on one zero, their energies agreed within 0.13 meV per atom in nine of ten, but about one magnetic run in fifty ended in another state."}, "notes": ["A learned potential took the relaxation's first steps, and DFT finished it. No distortion of lower symmetry was looked for, except any that an order of spins or orbitals brings, so the crystal may be unstable against one.", "The hull is built from a list of measured and predicted phases of these elements, in the same method. Most of those were relaxed by a learned potential and then loosely by DFT, which in a few left the potential's cell as it was.", "In our tests the cohesive energies of 22 transition metals missed by 0.4 eV per atom on average, and a compound carries its elements' errors in proportion.", "The states at the Fermi level are averaged over about 0.1 eV.", "Our list of phases has no other structure of this formula, so none was compared."], "values": {"formation_energy_eV_per_atom": -1.052, "energy_above_hull_meV_per_atom": 14, "cohesive_energy_eV_per_atom": 4.56, "band_gap_eV": 0.0, "states_at_fermi_level_per_eV_per_atom": 0.29, "unenhanced_sommerfeld_coefficient_mJ_per_K2_per_mol_of_atoms": 0.67, "density_g_per_cm3": 6.21, "volume_Å3_per_atom": 19.89, "magnetic_order": "none", "dimensions_of_bonding": 3, "is_polar": false, "nearest_neighbours_Å": {"Ni–As": 2.35, "Ca–As": 3.1, "La–Ni": 3.13}, "neighbours": {"Ca": "6 As at 3.10 Å [CaAs₆ octahedron, angles 82 to 98°]", "La": "6 Ni at 3.13 Å and 6 As at 3.18 Å [LaAs₆ octahedron, angles 80 to 100°]", "Ni": "3 As at 2.35 Å and 3 La at 3.13 Å [NiAs₃ trigonal plane]", "As": "3 Ni at 2.35 Å, 3 Ca at 3.10 Å and 3 La at 3.18 Å"}, "shortest_distances_of_other_pairs_Å": {"Ca–Ni": 3.15}, "lowest_mixture_of_other_formulas": [{"formula": "CaNiAs", "space_group": "P6_3/mmc", "share_of_atoms": 0.5, "formation_energy_eV_per_atom": -0.908, "structure_is_from": "our own calculations"}, {"formula": "LaAs", "space_group": "Fm-3m", "share_of_atoms": 0.333, "formation_energy_eV_per_atom": -1.838, "structure_is_from": "the Materials Project"}, {"formula": "Ni", "share_of_atoms": 0.167}], "energy_above_that_mixture_meV_per_atom": 14}, "structure": {"cell": {"a": 4.075, "c": 8.296}, "sites": [["Ca", "1a", 0, 0, 0], ["La", "1b", 0, 0, 0.5], ["Ni", "2d", "1/3", "2/3", 0.2517], ["As", "2d", "1/3", "2/3", 0.7572]], "relaxed_in": "r²SCAN", "before_relaxation": {"source": "a guess, made by putting other elements into a structure that a learned potential had relaxed, and scaling its cell", "space_group": "P-3m1", "cell": {"a": 4.111, "c": 8.269}, "sites": [["Ca", "1a", 0, 0, 0], ["La", "1b", 0, 0, 0.5], ["Ni", "2d", "1/3", "2/3", 0.2434], ["As", "2d", "1/3", "2/3", 0.746]]}}, "notes_on_the_results": {"notes": ["Through its 6 As, Ca shares faces with 2 La, edges with 6 Ca and 6 Ni, and corners with 12 La and 6 Ni. Through its 6 As, La shares faces with 2 Ca, edges with 6 La and 6 Ni, and corners with 12 Ca and 6 Ni. Through its 3 As, Ni shares edges with 3 Ca and 3 La, and corners with 3 Ca, 3 La and 6 Ni (Ni–As–Ni 120°).", "The formation energy is relative to fcc Ca, double hcp La, ferromagnetic fcc Ni and black As (not its usual form).", "No lower state came from starting with parallel or opposed spins."]}, "run_times": {"relaxation_and_ground_state": ["The learned potential PET-OMat, first guess at the structure, which DFT may not use (6 atoms): 9 s on 4 vCPUs (AMD EPYC).", "r²SCAN single point, 11 runs: from 9 s (6 atoms, 108 k-points, spin-polarised) to 22 s (12 atoms, 225 k-points, spin-polarised, light settings) on 4 vCPUs (AMD EPYC), summing to 2.6 min.", "r²SCAN single point, 2 runs (12 atoms, 288 k-points, spin-polarised, light settings): 16 to 17 s each on 16 vCPUs (AMD EPYC).", "r²SCAN relaxation (6 atoms, 405 k-points, 4 steps): 16 s on 4 vCPUs (AMD EPYC).", "r²SCAN single point with band energies (6 atoms, 450 k-points, bands at 202 k-points): 23 s on 4 vCPUs (AMD EPYC).", "Together these used 22 vCPU-minutes."]}}